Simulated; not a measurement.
{"formula": "CuNiCoO4", "space_group": "C2/m", "property": "orbital make-up of the electronic states", "method": {"name": "r²SCAN+U (U = 3 eV on Cu, 2.4 eV on Ni and 2.3 eV on Co), with Löwdin's projections of the states", "program": "our DFT code", "known_error": "In our tests on eleven compounds of Cr to Ni, VASP's U, which acts on other orbitals than our DFT code's, gave the d states 1 to 9 points more of the valence edge, in one made the lowest empty state another band's, and moved the d states' centre up by up to 0.4 eV and the anion's p down by up to 0.6 in the five where those were compared, while another choice of orbitals often changes a share by 10 to 60% of itself."}, "notes": ["Our DFT code projects the states on free atoms' orbitals, made orthogonal by Löwdin's method, and our own script averages over energy, so counts and shares are approximate.", "A shell's centre is the mean energy of the middle 80% of its filled states, over all its element's atoms, and its marks are the means around their 10% and 90% points. Its count includes its share of the bonds, so a formally empty shell has one too.", "What a shell has below the lowest energy that is counted, as in the 2s bands of N, O and F, is left out, so its count can be short.", "Energies are from the Fermi level, and states are counted down to −12 eV. A shell may have gaps between its marks, so its centre is a mean and needn't be a level. Weight in a distant band can pull a mark far out, and the centre too.", "The U lowers the filled states of the shell that it acts on and raises the empty ones, so these figures depend on its size.", "Densities of states are of both spins, and are converged to about 5%, except beside narrow peaks and in dips. Those at the Fermi level are averaged over about 0.1 eV, so beside a steep edge they take in its tail.", "The rest of the states lies in shells that aren't named, such as most elements' outer s, or in no orbital, as between the atoms. Most metals' empty p shells aren't projected on, so their neighbours' counts and shares take in part of that weight.", "The remaining notes are on the crystal's structure and ground state.", "r²SCAN+U can choose the wrong magnetic order, or give one to a crystal that really has none.", "With a U, an order of the d orbitals can distort a crystal far more than it really does."], "caution": "The crystal's structure or ground state is in some doubt; see the notes after the results.", "values": {"filled_shells": {"Cu 3d": {"electrons_per_atom": 9.2, "centre_eV": -3.62, "lower_mark_eV": -6.0, "upper_mark_eV": -1.5}, "Ni 3d": {"electrons_per_atom": 8.1, "centre_eV": -3.69, "lower_mark_eV": -6.3, "upper_mark_eV": -1.8}, "Co 3d": {"electrons_per_atom": 7.1, "centre_eV": -2.67, "lower_mark_eV": -5.9, "upper_mark_eV": -1.1}, "O 2p": {"electrons_per_atom": 5.0, "centre_eV": -4.23, "lower_mark_eV": -6.7, "upper_mark_eV": -1.3}}, "states_at_the_fermi_level_per_eV_per_atom": 0.19, "mean_states_per_eV_per_atom_in_ranges_from_the_fermi_level": {"−1.5 to 0 eV": 0.54, "−0.3 to 0 eV": 0.2, "0 to 0.3 eV": 0.24, "0 to 1.5 eV": 0.19}, "shares_at_the_fermi_level_percent": {"O 2p": 51, "Ni 3d": 21, "Cu 3d": 16, "Co 3d": 8, "the rest": 4}, "states_at_the_fermi_level_per_eV_per_atom_of_its_element": {"Cu 3d": 0.21, "Ni 3d": 0.28, "Co 3d": 0.11, "O 2p": 0.17}}, "structure": {"cell": {"a": 9.827, "b": 5.818, "c": 5.655, "beta": 124.08}, "sites": [["Cu", "4i", 0.3731, 0, 0.6214], ["Ni", "4e", 0.25, 0.25, 0], ["Co", "2a", 0, 0, 0], ["Co", "2c", 0, 0, 0.5], ["O", "4i", 0.2335, 0, 0.2091], ["O", "4i", 0.2336, 0, 0.7463], ["O", "8j", 0.0132, 0.2194, 0.7631]], "relaxed_in": "r²SCAN+U (U = 3 eV on Cu, 2.4 eV on Ni and 2.3 eV on Co)", "starting_structure": "a calculated one from the Alexandria database"}, "ground_state": {"method": "r²SCAN+U", "program": "our DFT code", "energy_above_hull_meV_per_atom": 31, "magnetic_order": "ferrimagnetic"}, "notes_on_the_results": {"notes": ["Within 1.5 eV of the Fermi level the density of states, per eV and atom and averaged over about 0.1 eV, is highest (1.13) at the lower end of that range. Within 1.5 eV of the Fermi level it is lowest (0.000) at the upper end of that range.", "The remaining notes are on the crystal's structure and ground state.", "The crystal's relaxation began in space group Imma with 14 atoms in the primitive cell, and didn't keep that symmetry.", "The electrons with a U may settle in several states, and this is the lowest that a search found in this cell.", "The crystal comes out as a metal with its U, which suits insulators: a U favours moments, and an order of charges or orbitals that would open a gap can be missed."]}, "run_times": {"this_property": ["Our DFT code, r²SCAN+U single point with density of states (14 atoms, 8×8×8 k-mesh, 14×14×14 k-mesh for the density of states, spin-polarised): 2.6 min on 16 vCPUs (AMD EPYC)."]}}